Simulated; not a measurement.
{"formula": "MnGa4", "space_group": "Im-3m", "property": "core-level shift in X-ray photoemission", "of": {"line": "Mn 2p", "reference": "ferromagnetic MnP, in space group 62"}, "method": {"name": "r²SCAN without spin–orbit coupling, with a core electron lifted to the Fermi level on one atom in a supercell of 40 atoms, and the valence electrons relaxed (ΔSCF). Our own script subtracts the reference crystal's result", "program": "VASP 6.6.1", "known_error": "Our only tests on magnets were ten lines of Fe, Co, Ni, NiO, Co₃Sn₂S₂, CuBi₂O₄ and VN (to which r²SCAN gives moments), of which divalent Cu's lay 1.5 eV below the measured one, and the others from 0.7 below to 0.4 above, while in ionic oxides without moments most lines were about 1 eV too high."}, "notes": ["A positive shift is a higher binding energy than the reference's. The initial-state part is from the level's depth in the ground state, and the screening part is positive where the hole is screened less well than in the reference. Satellites, vibrations and surfaces are left out.", "The level's depth is from the crystal's own cell, and the screening part from two runs of the supercell with the same settings, with the hole and without. There the hole's atom is a species of its own, and the others may have softer PAW files.", "The reference was calculated at its measured structure.", "The remaining notes are on the crystal's structure and ground state.", "r²SCAN can give a metal moments that are too large, or that the real one lacks, and can choose the wrong order."], "caution": "Some of these results are doubtful; see the notes after them.", "structure": {"cell": {"a": 5.569}, "sites": [["Mn", "2a", 0, 0, 0], ["Ga", "8c", 0.25, 0.25, 0.25]], "relaxed_in": "r²SCAN", "starting_structure": "a calculated one from the Materials Project"}, "values": {"binding_energy_from_the_fermi_level_eV": 638.71, "binding_energy_shift_eV": 0.01, "initial_state_part_eV": -0.21, "screening_part_eV": 0.22, "counted_from": "the Fermi level", "reference_counted_from": "the Fermi level"}, "ground_state": {"method": "r²SCAN", "program": "our DFT code", "energy_above_hull_meV_per_atom": 0, "magnetic_order": "antiferromagnetic"}, "notes_on_the_results": {"notes": ["The spins were started in the crystal's antiferromagnetic order. The calculated moment on Mn, if it is real, would split the line into a multiplet. That is left out, since the level is averaged over both spins, so a spectrum's tallest peak may lie elsewhere. The hole changes its atom's valence moment from 1.9 to 1.4 μB. A real line then has satellites, and this is the energy of its best screened part.", "In the reference, the hole changes its atom's moment from 1.9 to 0.3 μB, which is part of the screening there."]}, "run_times": {"this_property": ["VASP, r²SCAN ground state with its core levels, 2 runs (spin-polarised): 4.5 min (8 atoms, 896 k-points) and 12 min (10 atoms, 500 k-points) on 16 vCPUs.", "VASP, r²SCAN ΔSCF core-level binding energy from a ground state and a core-hole run, 2 runs (spin-polarised): 6.9 min (40 atoms, 32 k-points) and 39 min (32 atoms, 4×4×4 k-mesh) on 16 vCPUs.", "Together these used 17 vCPU-hours.", "Its runs, timed or not, include those on its reference."]}}